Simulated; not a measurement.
{"stack_from_the_bottom_up": "Ru(0001) | Y-terminated YSi(010)", "subject": "The electrical resistance and the adhesion of a clean, sharp join of two conductors, as at the floor of a via in a chip's wiring.", "series": ["Sharp joins with Ru(0001) (what changes is the other conductor, and with it the match of the lattices)", "Sharp joins with Y-terminated YSi(010) (what changes is the other conductor, and with it the match of the lattices)"], "method": {"structure": "Plane-wave PAW r²SCAN in our DFT code, at 0 K, with a smooth cutoff centred on 450 eV and no spin–orbit coupling. The slab has 152 atoms and 100 Å², with vacuum beyond it and a dipole correction. Its crystals share one plane lattice, at which each bulk was relaxed along the normal. Each lead's outer planes keep that bulk's spacing, and the upper ones move as one block. The rest was relaxed with 8 k-points in the plane and 0.2 eV of Gaussian smearing, without spin.", "search": "The learned potentials PET-MAD-XS and PET-MAD proposed forms, in 630 relaxations and short anneals. Those varied each crystal's translation and twin, and the number of each lead's atoms at its face (by whole formula units), which come from or go to its bulk. 2 of 2 independent searches ended within 0.01 J/m² of PET-MAD's lowest. r²SCAN relaxed 7 forms, and the lowest that kept both leads' crystals whole is given. The faces, their terminations and orientation, and the repeat were chosen, and not searched. The interfaces were kept sharp, so mixing and reaction weren't tried.", "resistance": "Landauer transmission at zero bias between two semi-infinite perfect crystals, from plane-wave PAW DFT in our DFT code, in r²SCAN, PBEsol and LAK (the meta-GGA of Lebeda, Aschebrock and Kümmel), all on one structure. The junction's potential comes from a slab of 292 atoms, with about 15 Å or more of each crystal, k-points that span 38 Å or more, a Gaussian smearing of 0.1 eV and no search for lower electronic states. Each crystal's potential comes from a bulk run of its own. The plane waves fade out smoothly around 450 eV in r²SCAN, 360 eV in PBEsol and 570 eV in LAK. The conductance per area, G, is averaged over the electrons' energies at 300 K, with the atoms at rest, and is summed over 62 inequivalent k-points in r²SCAN, on a fixed mesh of 12×10. With G₁ and G₂ the perfect crystals' ballistic conductances, the specific resistance is 1/G − (1/G₁ + 1/G₂)/2, a formula that takes the arriving electrons' directions to be randomised. 1 fΩ m² is 10⁻¹⁵ Ω m².", "adhesion": "The work of adhesion parts two materials. A bare lead is left with a perfect, pure face, for which any atoms come from or go to its bulk. Each half keeps the stack's plane lattice, and was shaken and relaxed by r²SCAN, with no search for reconstructions. The energies are single points with 16 k-points and 0.15 eV of smearing, extrapolated to none, each with a search for lower electronic states, which tries other magnetic orders in r²SCAN only. PBEsol and RPBE use r²SCAN's structures, scaled evenly to their own mean volume of the two leads."}, "checks_and_errors": {"resistance": "This method missed its lab check. On sharp joins of 27 pairs of elemental metals, the main method differed from the resistances measured in cold, mostly sputtered multilayers by a factor of 1.8 on average, with 16 too high, and several off by over threefold. A magnet counted by a quarter of the sum of its two spins' resistances. Without the 4 pairs that mix most in those samples the mean factor was 1.6. Where two pairs' measurements differ by over 75%, it ordered them rightly 83% of the time. Through a layer of h-BN it was many orders of magnitude under the one measurement, whose transferred sheet may not have been in clean contact. We found no usable measurement for a conducting liner, a residue or a compound's join. As a second code, SIESTA with TBtrans repeated 88 of our smaller junctions in PBEsol, on the same structures and by the same formula. Of those, 53 had a liner or residue, and 81 were drawn at random. It gave no result on 2 more. It hadn't finished 2 more. Our DFT code's whole resistance differed from SIESTA's by a median 1.9%, and by at most 17%.", "adhesion": "Works of adhesion missed our lab check, on 12 similar pairs, nearly all with Cu. Clean cells at 0 K differed from the measurements, most of which were made hot, by 99% of their size on average (10 too high).", "our_tests_of_these_stacks": "In 12 stacks, longer leads with refined k-points moved the resistance by under 4%, but by 9% through graphene. In eight, denser k-points moved the work by under 1%. Relaxing 4 Å more of each lead moved the work by up to 3%, and the resistance by up to 4% in six joins and by 5, 9 and 21% through three crystalline films. In 12 joins drawn at random, a search of twice the effort from another seed found a form over 0.01 J/m² lower once, by 0.02 J/m². Another orientation can change both values far more. ", "limits": "A real join is often rough, mixed or contaminated. A small repeat has no widely spaced misfit dislocations, and fixes the crystals' orientation and strain."}, "layers_in_r²SCAN": {"lower Ru": {"crystal": "hcp", "surface_cells": 16, "principal_strains_in_the_plane_percent": [0.1, -1.4], "strain_along_the_normal_percent": 0.3}, "upper YSi": {"crystal": "CrB type", "axes_of_its_indices_A": [4.3, 10.6, 3.8], "surface_cells": 6, "principal_strains_in_the_plane_percent": [1.4, -0.1], "strain_along_the_normal_percent": -0.2, "least_angle_between_its_closest_rows_and_those_of_the_crystal_below_deg": 23}, "atoms_added_to_the_lower_and_the_upper_lead's_perfect_face": [0, 0]}, "resistance": {"by_method": {"r²SCAN": {"specific_resistance_fOhm_m2": 4.08, "conductance_per_fOhm_m2": 0.1629, "perfect_crystal's_ballistic_conductance_per_fOhm_m2": {"lower Ru": 1.7, "upper YSi": 0.284}, "percent_of_channels_reflected": {"lower Ru": 90.4, "upper YSi": 42.6}, "percent_that_must_reflect_for_want_of_a_channel_at_the_same_wavevector_of_this_cell": {"lower Ru": 83.0, "upper YSi": 0.0}, "change_in_the_resistance_on_every_other_k_point_percent": 1.4}, "PBEsol": {"specific_resistance_fOhm_m2": 3.73, "conductance_per_fOhm_m2": 0.1748, "perfect_crystal's_ballistic_conductance_per_fOhm_m2": {"lower Ru": 1.69, "upper YSi": 0.295}, "percent_of_channels_reflected": {"lower Ru": 89.7, "upper YSi": 40.7}, "percent_that_must_reflect_for_want_of_a_channel_at_the_same_wavevector_of_this_cell": {"lower Ru": 83.0, "upper YSi": 1.0}, "change_in_the_resistance_on_every_other_k_point_percent": 0.2}, "LAK": {"specific_resistance_fOhm_m2": 4.21, "conductance_per_fOhm_m2": 0.1594, "perfect_crystal's_ballistic_conductance_per_fOhm_m2": {"lower Ru": 1.71, "upper YSi": 0.282}, "percent_of_channels_reflected": {"lower Ru": 90.7, "upper YSi": 43.5}, "percent_that_must_reflect_for_want_of_a_channel_at_the_same_wavevector_of_this_cell": {"lower Ru": 84.0, "upper YSi": 0.0}, "change_in_the_resistance_on_every_other_k_point_percent": 0.3}}, "range_across_methods_as_percent_of_their_mean": 12.0, "what_it_adds_to_a_via_of_10_by_10_nm_in_r²SCAN_ohm": 40.8, "specific_resistance_if_the_join_scattered_every_electron_at_random_from_r²SCAN's_leads_fOhm_m2": 2.06}, "adhesion": {"lower Ru | upper YSi": {"work_of_adhesion_J_m2": {"r²SCAN": 2.52, "PBEsol": 2.67, "RPBE": 2.06}, "work_functions_of_the_parted_faces_in_r²SCAN_eV": {"lower half": 4.99, "upper half": 2.32}}}, "other_low_forms": [{"r²SCAN_energy_over_the_given_form_J_m2": 0.001, "atoms_added_to_the_lower_and_the_upper_lead's_perfect_face": [-2, 0], "r²SCAN_specific_resistance_fOhm_m2": 4.31}], "with_copper_for_comparison": {"Cu(111) | Ru(0001)": {"specific_resistance_fOhm_m2": {"r²SCAN": 1.05, "PBEsol": 1.06, "LAK": 1.04}, "work_of_adhesion_J_m2": {"r²SCAN": 3.33, "PBEsol": 3.56, "RPBE": 2.57}}, "Cu(111) | Y-terminated YSi(010)": {"specific_resistance_fOhm_m2": {"r²SCAN": 3.48, "PBEsol": 3.33, "LAK": 3.47}, "work_of_adhesion_J_m2": {"r²SCAN": 2.01, "PBEsol": 2.14, "RPBE": 1.56}}}, "bonds_and_charges_in_r²SCAN": {"lower Ru | upper YSi": {"spacing_of_the_two_first_layers_A": 2.23, "their_ranges_of_heights_A": [0.85, 0.58], "pairs_of_the_two_materials": {"Ru-Si": {"shortest_A": 2.37, "within_3.07_A": {"per_nm2": 8.0, "mean_A": 2.46}}, "Ru-Y": {"shortest_A": 2.61, "within_3.48_A": {"per_nm2": 25.0, "mean_A": 3.08}}}, "atoms_at_the_interface": {"lower Ru": {"Ru": {"atoms": 16, "mean_bader_charge_e": -0.27}}, "upper YSi": {"Y": {"atoms": 6, "mean_bader_charge_e": 1.58}, "Si": {"atoms": 2, "mean_bader_charge_e": -0.54}}}}, "the leads' deeper relaxed planes": {"lower Ru": {"Ru": {"atoms": 32, "mean_bader_charge_e": 0.01}}, "upper YSi": {"Si": {"atoms": 12, "mean_bader_charge_e": -1.57}, "Y": {"atoms": 12, "mean_bader_charge_e": 1.53}}}, "net_bader_charge_e_per_nm2": {"lower Ru": -4.0, "upper YSi": 4.0}}, "structure": {"about": "The relaxed slab. Its first 32 atoms and its next 36 are perfect crystal, which the lower and the upper lead continue.", "cell_A": [[9.3795, 0.0, 0.0], [-4.6815, 10.6657, 0.0], [0.0, 0.0, 38.0]], "atoms_A": [["Ru", 0.003, 0.0, 8.638], ["Ru", 2.349, 1.333, 8.638], ["Ru", 4.695, 2.666, 8.638], ["Ru", 7.041, 3.999, 8.638], ["Ru", 0.007, 5.333, 8.638], ["Ru", 2.353, 6.666, 8.638], ["Ru", 4.699, 7.999, 8.638], ["Ru", -2.335, 9.332, 8.638], ["Ru", 4.693, 0.0, 8.638], ["Ru", 7.039, 1.333, 8.638], ["Ru", 0.005, 2.666, 8.638], ["Ru", 2.351, 3.999, 8.638], ["Ru", 4.697, 5.333, 8.638], ["Ru", -2.337, 6.666, 8.638], ["Ru", 0.009, 7.999, 8.638], ["Ru", 2.355, 9.332, 8.638], ["Ru", 3.912, 9.333, 6.5], ["Ru", 1.56, 0.0, 6.5], ["Ru", 3.906, 1.333, 6.5], ["Ru", 6.252, 2.667, 6.5], ["Ru", -0.781, 4.0, 6.5], ["Ru", 1.564, 5.333, 6.5], ["Ru", 3.91, 6.666, 6.5], ["Ru", -3.123, 7.999, 6.5], ["Ru", -0.777, 9.333, 6.5], ["Ru", 6.25, 0.0, 6.5], ["Ru", 8.596, 1.333, 6.5], ["Ru", 1.562, 2.667, 6.5], ["Ru", 3.908, 4.0, 6.5], ["Ru", 6.254, 5.333, 6.5], ["Ru", -0.779, 6.666, 6.5], ["Ru", 1.566, 7.999, 6.5], ["Si", 3.961, 3.169, 24.968], ["Si", 0.054, 4.947, 24.968], ["Si", 5.527, 6.724, 24.968], ["Si", 1.62, 8.502, 24.968], ["Si", -2.287, 10.28, 24.968], ["Si", 7.867, 1.392, 24.968], ["Y", 2.79, 5.836, 25.647], ["Y", -1.116, 7.613, 25.647], ["Y", 4.356, 9.391, 25.647], ["Y", 5.131, 0.503, 25.647], ["Y", 1.224, 2.28, 25.647], ["Y", 6.697, 4.058, 25.647], ["Y", 3.961, 3.169, 27.963], ["Y", 0.054, 4.947, 27.963], ["Y", 5.527, 6.724, 27.963], ["Y", 1.62, 8.502, 27.963], ["Y", -2.287, 10.28, 27.963], ["Y", 7.867, 1.392, 27.963], ["Si", 2.79, 5.836, 28.642], ["Si", -1.116, 7.613, 28.642], ["Si", 4.356, 9.391, 28.642], ["Si", 5.131, 0.503, 28.642], ["Si", 1.224, 2.28, 28.642], ["Si", 6.697, 4.058, 28.642], ["Si", 2.007, 4.058, 30.24], ["Si", -1.899, 5.836, 30.24], ["Si", 3.573, 7.613, 30.24], ["Si", -0.333, 9.391, 30.24], ["Si", 0.441, 0.503, 30.24], ["Si", 5.914, 2.28, 30.24], ["Y", 0.837, 6.724, 30.919], ["Y", -3.07, 8.502, 30.919], ["Y", 2.403, 10.28, 30.919], ["Y", 3.178, 1.392, 30.919], ["Y", -0.729, 3.169, 30.919], ["Y", 4.744, 4.947, 30.919], ["Ru", 4.055, 9.328, 15.727], ["Ru", 1.512, 0.029, 14.877], ["Ru", 3.818, 1.354, 15.034], ["Ru", 6.218, 2.649, 15.058], ["Ru", -0.808, 3.902, 15.061], ["Ru", 1.616, 5.326, 15.056], ["Ru", 3.864, 6.698, 15.04], ["Ru", -3.096, 8.086, 15.001], ["Ru", -0.718, 9.343, 15.112], ["Ru", 1.692, 10.634, 15.035], ["Ru", 8.637, 1.266, 14.897], ["Ru", 1.502, 2.608, 15.696], ["Ru", 3.843, 4.025, 14.949], ["Ru", 6.211, 5.329, 15.018], ["Ru", -0.799, 6.771, 15.143], ["Ru", 1.596, 7.979, 14.873], ["Ru", 4.685, 10.637, 12.828], ["Ru", 2.348, 1.362, 12.874], ["Ru", 4.666, 2.664, 12.933], ["Ru", 7.041, 3.988, 12.929], ["Ru", -0.007, 5.33, 13.035], ["Ru", 2.365, 6.649, 12.875], ["Ru", 4.692, 8.018, 12.953], ["Ru", -2.313, 9.324, 12.895], ["Ru", 4.7, -0.006, 12.953], ["Ru", 7.031, 1.328, 12.908], ["Ru", 0.024, 2.678, 12.892], ["Ru", 2.318, 3.978, 12.889], ["Ru", 4.686, 5.335, 12.916], ["Ru", -2.328, 6.669, 12.967], ["Ru", -0.012, 7.998, 12.915], ["Ru", 2.383, 9.333, 12.869], ["Ru", 3.917, 9.315, 10.774], ["Ru", 1.571, -0.002, 10.756], ["Ru", 3.917, 1.33, 10.772], ["Ru", 6.245, 2.67, 10.772], ["Ru", -0.785, 4.009, 10.781], ["Ru", 1.547, 5.33, 10.777], ["Ru", 3.923, 6.668, 10.774], ["Ru", -3.123, 7.991, 10.781], ["Ru", -0.766, 9.338, 10.78], ["Ru", 6.245, 0.005, 10.769], ["Ru", 8.591, 1.343, 10.759], ["Ru", 1.556, 2.668, 10.776], ["Ru", 3.904, 3.999, 10.766], ["Ru", 6.26, 5.337, 10.789], ["Ru", -0.781, 6.661, 10.785], ["Ru", 1.56, 7.995, 10.766], ["Y", 7.818, 1.356, 17.443], ["Y", 4.041, 3.109, 17.482], ["Y", 0.147, 4.994, 17.484], ["Y", 5.55, 6.765, 17.464], ["Y", 1.603, 8.407, 17.451], ["Y", -2.447, 10.245, 17.427], ["Si", 6.857, 4.048, 16.951], ["Si", 2.877, 5.811, 18.164], ["Si", -1.132, 7.6, 18.171], ["Si", 4.249, 9.372, 18.157], ["Si", 4.956, 0.307, 16.903], ["Si", 1.265, 2.33, 18.107], ["Si", 5.91, 2.26, 19.797], ["Si", 2.023, 4.043, 19.747], ["Si", -1.883, 5.866, 19.717], ["Si", 3.574, 7.601, 19.749], ["Si", -0.346, 9.375, 19.644], ["Si", 0.414, 0.509, 19.704], ["Y", 4.805, 4.921, 20.382], ["Y", 0.815, 6.729, 20.404], ["Y", -3.044, 8.506, 20.387], ["Y", 2.344, 10.286, 20.382], ["Y", 3.216, 1.36, 20.354], ["Y", -0.782, 3.197, 20.341], ["Y", 5.916, 2.28, 22.699], ["Y", 2.01, 4.049, 22.69], ["Y", -1.896, 5.842, 22.699], ["Y", 3.575, 7.62, 22.693], ["Y", -0.337, 9.386, 22.683], ["Y", 0.435, 0.506, 22.667], ["Si", 4.74, 4.952, 23.38], ["Si", 0.841, 6.722, 23.387], ["Si", -3.07, 8.507, 23.385], ["Si", 2.404, 10.277, 23.384], ["Si", 3.171, 1.388, 23.377], ["Si", -0.724, 3.169, 23.373]]}, "run_times": ["r²SCAN relaxation of a bulk crystal, in our DFT code (2 atoms): 7 s on 8 vCPUs (AMD EPYC).", "r²SCAN relaxation of a bulk crystal, in our DFT code (4 atoms): 12 s on 16 vCPUs (AMD EPYC).", "r²SCAN relaxation of the bulk crystals on their common plane lattice, in our DFT code (4 atoms): 60 s on 16 vCPUs (Intel Xeon).", "search for the stack's forms with the learned potentials PET-MAD-XS and PET-MAD, 2 runs (152 atoms): 1,126 to 1,204 s each on 16 vCPUs (AMD EPYC).", "r²SCAN relaxation of the stack, in our DFT code, 7 runs (149 to 152 atoms): 42 to 150 s each on one H100.", "r²SCAN single point of a strained bulk crystal, in our DFT code (2 atoms): 35 s on 16 vCPUs (AMD EPYC).", "r²SCAN single point, in our DFT code, 2 runs (150 to 152 atoms): 94 to 103 s each on one H100.", "r²SCAN relaxation of one of the parted halves, in our DFT code, 2 runs (72 to 80 atoms): 110 to 135 s each on 16 vCPUs (AMD EPYC, Intel Xeon).", "r²SCAN single point, in our DFT code, 2 runs (72 to 80 atoms): 973 to 1,306 s each on 16 vCPUs (AMD EPYC).", "PBEsol relaxation of a bulk crystal, in our DFT code (2 atoms): 10 s on 8 vCPUs (AMD EPYC).", "PBEsol relaxation of a bulk crystal, in our DFT code (4 atoms): 46 s on 16 vCPUs (Intel Xeon).", "PBEsol single point, in our DFT code, 2 runs (72 to 80 atoms): 598 to 955 s each on 16 vCPUs (Intel Xeon).", "RPBE relaxation of a bulk crystal, in our DFT code (2 atoms): 7 s on 8 vCPUs (AMD EPYC).", "RPBE relaxation of a bulk crystal, in our DFT code (4 atoms): 38 s on 16 vCPUs (Intel Xeon).", "RPBE single point, in our DFT code, 2 runs (72 to 80 atoms): 596 to 664 s each on 16 vCPUs (AMD EPYC, Intel Xeon).", "PBEsol single point, in our DFT code (152 atoms): 995 s on 32 vCPUs (Intel Xeon).", "RPBE single point, in our DFT code (152 atoms): 775 s on 32 vCPUs (Intel Xeon).", "r²SCAN transmission in our DFT code, 2 runs (290 to 292 atoms): 222 to 227 s each on one H100.", "PBEsol transmission in our DFT code (292 atoms): 169 s on one H100.", "LAK transmission in our DFT code (292 atoms): 264 s on one H100."]}